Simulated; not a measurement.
{"formula": "K2HI", "space_group": "Pnma", "property": "relaxed structure and formation energy", "method": {"name": "r²SCAN+rVV10", "program": "dft"}, "notes": ["A learned potential took the relaxation's first steps, and DFT finished it. No distortion of lower symmetry was looked for, except any that an order of spins or orbitals brings, so the crystal may be unstable against one.", "The values with spin–orbit coupling rest on a further run, with no atom moved. All the others leave it out.", "The hull is built from a list of measured and predicted phases of these elements, in the same method. Most of those were relaxed by a learned potential and then loosely by DFT, which in a few left the potential's cell as it was.", "The formation energy leaves out zero-point energy, which matters with so much hydrogen.", "A label such as K1 counts that element's sites, in the structure's order.", "The formation energy is relative to bcc K, H₂ molecules and solid I₂.", "Our list of phases has no other structure of this formula, so none was compared.", "The gap in r²SCAN+rVV10 is typically 20 to 30% too narrow, by our tests."], "structure": {"cell": {"a": 7.62, "b": 4.789, "c": 14.075}, "sites": [["K", "4c", 0.1417, 0.25, 0.2428], ["K", "4c", 0.1816, 0.25, 0.5297], ["H", "4c", 0.4142, 0.25, 0.1108], ["I", "4c", 0.1176, 0.25, 0.8698]], "relaxed_in": "r²SCAN+rVV10", "before_relaxation": {"source": "a calculated one from the Alexandria database", "space_group": "Pnma", "cell": {"a": 7.793, "b": 4.821, "c": 14.409}, "sites": [["K", "4c", 0.1432, 0.25, 0.2454], ["K", "4c", 0.1835, 0.25, 0.5293], ["H", "4c", 0.4149, 0.25, 0.1102], ["I", "4c", 0.1126, 0.25, 0.8685]]}}, "values": {"formation_energy_eV_per_atom": -0.981, "energy_above_hull_meV_per_atom": 20, "cohesive_energy_eV_per_atom": 2.39, "band_gap_eV": 4.02, "gap_is_direct": true, "least_direct_gap_eV": 4.02, "density_g_per_cm3": 2.67, "volume_Å3_per_atom": 32.1, "magnetic_order": "none", "formation_energy_with_spin_orbit_eV_per_atom": -0.974, "band_gap_with_spin_orbit_eV": 4.02, "least_direct_gap_with_spin_orbit_eV": 4.02, "dimensions_of_bonding": 3, "is_polar": false, "nearest_neighbours_Å": {"K–H": 2.69, "K–I": 3.49}, "neighbours": {"K1": "2 H at 2.69 and 2.79 Å (172° apart) and 4 I (2 at 3.49 and 2 at 3.51 Å) [KH₂I₄ octahedron, angles 86 to 97°]", "K2": "3 H (2 at 2.75 and 1 at 2.84 Å) and 3 I (1 at 3.61 and 2 at 3.63 Å) [KH₃I₃ octahedron, angles 78 to 121°]", "H": "5 K at 2.69 to 2.84 Å", "I": "7 K at 3.49 to 3.63 Å"}, "shortest_distances_of_other_pairs_Å": {"K–K": 3.75}, "lowest_mixture_of_other_formulas": [{"formula": "KH", "space_group": "Fm-3m", "share_of_atoms": 0.5, "formation_energy_eV_per_atom": -0.309, "structure_is_from": "the Materials Project"}, {"formula": "KI", "space_group": "Fm-3m", "share_of_atoms": 0.5, "formation_energy_eV_per_atom": -1.693, "structure_is_from": "the Materials Project"}], "energy_above_that_mixture_meV_per_atom": 20}, "notes_on_the_results": {"notes": ["No moments survive from a start with parallel spins.", "The band gap is direct, at a point near k = (0, 0.44, 0). Here k is in the reciprocal axes of the conventional cell."], "on_the_method": {"known_error": "On compounds with a large volume per atom in our tests, it missed measured formation enthalpies by 0.06 eV per atom and volumes by 1.7% on average. Its competing phases and elements may have used any of our builds. Put on one zero, their energies agreed within 0.13 meV per atom in nine of ten, but about one magnetic run in fifty ended in another state."}}, "run_times": {"relaxation_and_ground_state": ["The learned potential PET-MAD, first guess at the structure, which DFT may not use (16 atoms): 10 s on 4 vCPUs (AMD EPYC).", "r²SCAN+rVV10 single point, 3 runs (16 atoms): from 13 s (12 k-points) to 19 s (24 k-points, spin-polarised) on 4 vCPUs (Intel Xeon), summing to 48 s.", "r²SCAN+rVV10 relaxation (16 atoms, 24 k-points, 5 steps): 14 s on 16 vCPUs (Intel Xeon).", "r²SCAN+rVV10 single point with band energies, 2 runs (16 atoms, 24 k-points): 9 s (bands at 14 k-points) and 15 s (bands at 31 k-points) on 16 vCPUs (Intel Xeon).", "r²SCAN+rVV10 single point with band energies (16 atoms, 24 k-points, bands at 11 k-points): 18 s on 4 vCPUs (Intel Xeon).", "r²SCAN+rVV10+SOC single point with band energies (16 atoms, 12 k-points, bands at 14 k-points): 17 s on 16 vCPUs (Intel Xeon).", "Together these used 20 vCPU-minutes."]}}